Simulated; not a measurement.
{"formula": "Li3NbO4", "space_group": "Pmn2_1", "property": "phonon spectrum", "method": {"name": "harmonic phonons by finite displacements in r²SCAN", "program": "The DFT code for the forces and phonopy 4.13 for the interpolation, with our own scripts for the force constants and sums", "known_error": "In our tests of r²SCAN on insulators without moments, the highest optical frequency at Γ, without any longitudinal shift, was typically 1.3% from the measured one (91 crystals) and the entropy at 298 K 1.2% (62), with nine in ten within about 6 and 4%, but one soft polar mode was 30% too low."}, "notes": ["The force constants are from frozen waves at 10 distinct wavevectors, on a superlattice that is at least 13 Å across.", "The LO–TO splitting is from Born charges and ε∞ found by perturbation theory with r²SCAN.", "The optical frequencies at Γ are without the shift of the longitudinal modes.", "The sums over the modes are given whether or not the crystal survives to each temperature, and leave out anharmonicity and thermal expansion.", "An instability between the calculated wavevectors could be missed, as could a weak one to a uniform strain.", "The Debye temperature is that of a Debye spectrum with the same mean frequency, and can lie far from the usual one, which rests on the sound waves.", "The dispersion's lines are in the reciprocal axes of the conventional cell, and run from Γ up to the wave that doubles the primitive cell. A point with * is interpolated, which is least sure for the lowest branches, and can make a real mode imaginary. At ζ = 0 the longitudinal modes have their shift for that direction.", "Wavevectors q are in the reciprocal axes of the conventional cell.", "The remaining notes are on the crystal's structure and ground state.", "In a wide-gap oxide of Ti, V, Nb, Ta, Mo or W, the gap in r²SCAN is typically 0 to 15% below the measured edge of absorption, by our tests."], "structure": {"cell": {"a": 6.506, "b": 5.604, "c": 4.895}, "sites": [["Li", "2a", 0, 0.1857, 0], ["Li", "4b", 0.2459, 0.3394, 0.4987], ["Nb", "2a", 0, 0.8365, 0.5058], ["O", "2a", 0, 0.1538, 0.3986], ["O", "2a", 0, 0.8344, 0.8854], ["O", "4b", 0.2355, 0.6757, 0.3977]], "relaxed_in": "r²SCAN", "starting_structure": "a calculated one from the Open Quantum Materials Database"}, "values": {"has_imaginary_modes": false, "highest_frequency_cm-1": 867, "optical_frequencies_at_gamma_cm-1": [116, 129, 142, 205, 241, 248, 249, 252, 282, 294, 313, 315, 321, 325, 336, 360, 363, 366, 375, 381, 394, 404, 406, 410, 413, 421, 424, 424, 437, 453, 458, 461, 471, 474, 479, 487, 496, 696, 710, 711, 718, 761, 762, 817, 826], "highest_longitudinal_frequency_at_gamma_cm-1": 867, "frequencies_at_zone_boundary_cm-1": {"q = (0, 1/2, 0)": [75, 85, 99, 110, 114, 137, 155, 228, 248, 252, 254, 266, 290, 298, 299, 324, 340, 342, 348, 364, 366, 379, 384, 389, 404, 410, 414, 416, 418, 422, 433, 446, 452, 456, 458, 461, 480, 490, 497, 571, 699, 706, 719, 740, 753, 816, 839, 850], "q = (1/2, 0, 0)": [82, 82, 92, 92, 125, 125, 237, 237, 257, 257, 268, 268, 290, 290, 307, 307, 339, 339, 356, 356, 372, 372, 394, 394, 403, 403, 420, 420, 423, 423, 437, 437, 452, 452, 466, 466, 469, 469, 524, 524, 699, 699, 725, 725, 809, 809, 838, 838], "q = (1/2, 0, 1/2)": [89, 89, 114, 114, 132, 132, 174, 174, 201, 201, 226, 226, 261, 261, 309, 309, 332, 332, 339, 339, 357, 357, 401, 401, 416, 416, 429, 429, 440, 440, 449, 449, 467, 467, 470, 470, 476, 476, 545, 545, 727, 727, 744, 744, 794, 794, 834, 834], "q = (0, 1/2, 1/2)": [92, 92, 119, 119, 139, 139, 194, 194, 202, 202, 214, 214, 245, 245, 266, 266, 296, 296, 339, 339, 394, 394, 396, 396, 415, 415, 428, 428, 446, 446, 455, 455, 458, 458, 466, 466, 492, 492, 542, 542, 737, 737, 748, 748, 789, 789, 836, 836], "q = (0, 0, 1/2)": [93, 93, 105, 105, 106, 106, 179, 179, 187, 187, 241, 241, 265, 265, 292, 292, 301, 301, 347, 347, 377, 377, 411, 411, 415, 415, 431, 431, 439, 439, 450, 450, 461, 461, 479, 479, 491, 491, 531, 531, 738, 738, 741, 741, 782, 782, 832, 832], "q = (1/2, 1/2, 1/2)": [93, 93, 133, 133, 141, 141, 189, 189, 207, 207, 217, 217, 246, 246, 294, 294, 331, 331, 338, 338, 347, 347, 377, 377, 417, 417, 430, 430, 443, 443, 460, 460, 466, 466, 478, 478, 482, 482, 523, 523, 750, 750, 766, 766, 771, 771, 838, 838], "q = (1/2, 1/2, 0)": [102, 102, 110, 110, 139, 139, 202, 202, 223, 223, 298, 298, 302, 302, 313, 313, 327, 327, 360, 360, 364, 364, 374, 374, 404, 404, 414, 414, 429, 429, 438, 438, 444, 444, 463, 463, 473, 473, 546, 546, 704, 704, 716, 716, 815, 815, 833, 833]}, "dispersion_cm-1": {"(ζ, 0, 0)": {"ζ = 0": [0, 0, 0, 116, 129, 142, 205, 241, 248, 249, 252, 282, 294, 313, 315, 321, 325, 336, 360, 363, 367, 375, 381, 394, 404, 406, 413, 415, 421, 424, 437, 440, 453, 457, 461, 471, 479, 487, 496, 531, 696, 710, 718, 761, 762, 817, 826, 852], "ζ = 1/4*": [41, 47, 74, 117, 126, 131, 223, 228, 240, 267, 267, 287, 291, 293, 301, 324, 327, 337, 357, 361, 365, 378, 392, 392, 404, 405, 417, 419, 421, 423, 432, 446, 446, 459, 463, 464, 475, 477, 511, 529, 697, 705, 719, 738, 789, 816, 829, 848], "ζ = 1/2": [82, 82, 92, 92, 125, 125, 237, 237, 257, 257, 268, 268, 290, 290, 307, 307, 339, 339, 356, 356, 372, 372, 394, 394, 403, 403, 420, 420, 423, 423, 437, 437, 452, 452, 466, 466, 469, 469, 524, 524, 699, 699, 725, 725, 809, 809, 838, 838]}, "(0, ζ, 0)": {"ζ = 0": [0, 0, 0, 116, 129, 142, 205, 241, 248, 249, 253, 282, 294, 314, 315, 321, 325, 336, 360, 366, 371, 375, 383, 394, 404, 406, 410, 413, 421, 424, 425, 437, 453, 457, 461, 474, 479, 487, 496, 571, 696, 711, 711, 718, 762, 817, 823, 867], "ζ = 1/4*": [46, 47, 80, 111, 129, 136, 182, 232, 237, 251, 268, 278, 287, 296, 313, 329, 331, 338, 349, 367, 371, 379, 387, 389, 404, 408, 412, 413, 420, 425, 430, 440, 450, 456, 460, 469, 477, 492, 495, 570, 698, 707, 714, 730, 758, 816, 829, 862], "ζ = 1/2": [75, 85, 99, 110, 114, 137, 155, 228, 248, 252, 254, 266, 290, 298, 299, 324, 340, 342, 348, 364, 366, 379, 384, 389, 404, 410, 414, 416, 418, 422, 433, 446, 452, 456, 458, 461, 480, 490, 497, 571, 699, 706, 719, 740, 753, 816, 839, 850]}, "(0, 0, ζ)": {"ζ = 0": [0, 0, 0, 116, 129, 142, 205, 241, 248, 249, 252, 282, 294, 313, 316, 321, 329, 336, 363, 363, 366, 375, 381, 395, 406, 410, 413, 421, 424, 425, 437, 453, 457, 461, 471, 474, 475, 487, 496, 510, 710, 711, 718, 761, 762, 812, 826, 839], "ζ = 1/4*": [51, 60, 90, 104, 118, 127, 191, 208, 222, 228, 242, 266, 272, 283, 293, 309, 310, 330, 350, 354, 376, 379, 389, 409, 412, 418, 420, 426, 429, 439, 445, 452, 460, 461, 478, 478, 480, 489, 504, 524, 719, 725, 741, 755, 757, 804, 828, 839], "ζ = 1/2": [93, 93, 105, 105, 106, 106, 179, 179, 187, 187, 241, 241, 265, 265, 292, 292, 301, 301, 347, 347, 377, 377, 411, 411, 415, 415, 431, 431, 439, 439, 450, 450, 461, 461, 479, 479, 491, 491, 531, 531, 738, 738, 741, 741, 782, 782, 832, 832]}}, "density_of_states": {"bin_width_cm-1": 50, "percent_of_modes": [0, 5, 7, 3, 7, 8, 9, 9, 17, 13, 4, 0, 0, 0, 7, 3, 6, 0]}, "mean_frequency_cm-1": 406, "mean_frequency_by_element_cm-1": {"Li": 413, "Nb": 268, "O": 435}, "debye_temperature_of_the_mean_frequency_K": 778, "widest_gap_cm-1": 125, "branch_groups": [{"branches": 6, "range_cm-1": [0, 145], "kinetic_energy_percent": {"Nb": 64, "O": 29}}, {"branches": 34, "range_cm-1": [155, 571], "kinetic_energy_percent": {"Li": 51, "O": 46}}, {"branches": 8, "range_cm-1": [696, 867], "kinetic_energy_percent": {"O": 82, "Nb": 15}}], "zero_point_energy_meV_per_atom": 75.5, "vibrational_free_energy_meV_per_atom": {"50 K": 75, "100 K": 74, "200 K": 68, "298 K": 54, "600 K": -21, "1000 K": -174}, "vibrational_entropy_J_per_K_mol_atoms": {"50 K": 0.8, "100 K": 3.3, "200 K": 9.8, "298 K": 16.2, "600 K": 30.6, "1000 K": 42.6}, "isochoric_heat_capacity_J_per_K_mol_atoms": {"50 K": 1.9, "100 K": 5.8, "200 K": 13.6, "298 K": 18.0, "600 K": 22.7, "1000 K": 24.1}, "isochoric_specific_heat_at_298_K_J_per_g_K": 0.81, "mean_on_site_force_constant_N_per_m": {"Li": 74, "Nb": 754, "O": 228}, "rms_displacement_along_one_axis_at_298_K_Å": {"Li": 0.111, "Nb": 0.081, "O": 0.095}, "rms_displacement_along_one_axis_at_0_K_Å": {"Li": 0.081, "Nb": 0.037, "O": 0.059}, "rms_displacement_by_axis_at_298_K_Å": {"Li": {"a": 0.107, "b": 0.111, "c": 0.116}, "Nb": {"a": 0.074, "b": 0.078, "c": 0.092}, "O": {"a": 0.091, "b": 0.094, "c": 0.101}}}, "ground_state": {"method": "r²SCAN", "program": "dft", "energy_above_hull_meV_per_atom": 21, "magnetic_order": "none"}, "notes_on_the_results": {"notes": ["The zone's boundary is listed only where a wave doubles the cell. The softest mode there has 57% of its kinetic energy on Nb and 34% on O, and moves the atoms mostly along a.", "The remaining notes are on the crystal's structure and ground state.", "The crystal lies 21 meV per atom above another structure of this formula, a measured one (COD 2009724) in space group I-43m."]}, "run_times": {"this_property": ["r²SCAN single point, 29 runs (16 atoms, 64 k-points): 12 to 17 s each on 4 vCPUs (AMD EPYC), summing to 7.2 min.", "r²SCAN single point, 142 runs: from 9 s (32 atoms, 32 k-points) to 26 s (64 atoms, 16 k-points) on 16 vCPUs (AMD EPYC), summing to 35 min.", "r²SCAN DFPT permittivity and Born charges with their ground state (16 atoms, 48 k-points, further k-points of its own for the field's response): 10 s on 16 vCPUs (AMD EPYC).", "phonopy, phonon spectrum and thermal properties from given force constants (16 atoms): 4 s on 4 vCPUs (AMD EPYC).", "phonopy, phonon density of states from given force constants (16 atoms): 3 s on 4 vCPUs (AMD EPYC).", "phonopy, phonon dispersion from given force constants (16 atoms): 2 s on 4 vCPUs (AMD EPYC).", "Together these used 9.8 vCPU-hours."]}}